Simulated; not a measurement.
{"formula": "Tm5Sb3", "space_group": "P6_3/mcm", "property": "Mössbauer parameters", "of": {"nucleus": "121Sb"}, "method": {"name": "r²SCAN+rVV10", "program": "our DFT code", "known_error": "In our tests its isomer shifts missed 16 measured ones by 0.5 mm/s on average, and its quadrupole couplings missed 83 measured ones of various elements, three of them Sb's, by 10% in the median."}, "notes": ["The parameters are for atoms at rest. Velocities are for the γ ray of 37.13 keV. The coupling is eQVzz, for the ground level's tabulated quadrupole moment Q of −543 mb (Stone, IAEA, INDC(NDS)-0833, 2021).", "The hyperfine field rests on the calculated magnetic order, leaves out its orbital and dipolar parts, and isn't given as a value. At Sb in Pd₂MnSb it was 15% too large (Phys. Rev. C 13, OSTI 7362589).", "The isomer shift is against InSb, from the density at the nucleus by a straight line that is fitted to the measured shifts of 16 sites. In our tests that line put InSb itself at +0.47 mm/s, and not at zero. How well it ranks similar crystals hasn't been tested. Any hyperfine field from the 4f moments of Tm is left out.", "Spin–orbit coupling is left out, which can move the gradients at and beside Sb. In our tests it moved some heavy elements' by next to nothing, and Bi's in Bi₂Se₃ by over half.", "The gradients are those of the magnetic state, whose order, uneven filling of the orbitals or slight distortion can give a site a gradient or an asymmetry that the structure's symmetry forbids.", "The remaining notes are on the crystal's structure and ground state.", "Tm is calculated as trivalent, with its 4f electrons held in the core, so their moment and levels are left out. Its PAW file is pslibrary's, regenerated with an added f projector that was set by agreement with VASP.", "The ground state's values with spin–orbit coupling are our DFT code's without it, plus the changes that VASP finds in r²SCAN, since our DFT code can't add it with our PAW files that hold 4f electrons in the core."], "caution": "The crystal's structure or ground state is in some doubt; see the notes after the results.", "structure": {"cell": {"a": 8.779, "c": 6.148}, "sites": [["Tm", "4d", "1/3", "2/3", 0], ["Tm", "6g", 0.2468, 0, 0.25], ["Sb", "6g", 0.6117, 0, 0.25]], "relaxed_in": "r²SCAN+rVV10", "starting_structure": "a calculated one from the Materials Project"}, "values": {"sites": {"Sb": {"isomer_shift_mm_per_s": 1.78, "quadrupole_coupling_mm_per_s": -2.8, "Vzz_1e21_V_per_m2": 6.38, "asymmetry": 0.13, "Vzz_axis": "along c", "contact_hyperfine_field_T": null}}}, "ground_state": {"method": "r²SCAN+rVV10", "program": "our DFT code", "energy_above_hull_meV_per_atom": 0, "magnetic_order_without_4f_moments": "ferromagnetic", "kind_of_order_is_decided_in_this_method": false}, "notes_on_the_results": {"notes": ["At Sb the calculation gives a contact hyperfine field of −2.1 T, counted as positive along the crystal's net spin moment.", "By Löwdin's projections, Sb's valence shell holds 1.44 s and 3.76 p electrons, of which the p orbital along the axis of Vzz holds 1.23 electrons, and the two across it 1.26 each on average. These counts move charge from anions to cations, so they compare only between sites with like neighbours, and to about 0.03 electron. In our tests an imbalance of under 0.2 electron followed the gradient poorly. In a few test crystals an s electron was worth about −19 mm/s of shift, and a p electron +1.", "The remaining notes are on the crystal's structure and ground state.", "The magnetic order is undecided, since a rougher run with opposed spins, which are slight within the atomic spheres, ended near or below parallel spins and wasn't followed up. DFT often gives a metal weak moments, outside its 4f shells, that the real one lacks, so this one's may not be real. In the real crystal, ordered 4f spins can induce such weak moments, and set their order."]}, "run_times": {"this_property": ["Our DFT code, r²SCAN+rVV10 single point with electric field gradients, 2 runs (16 atoms, spin-polarised): 46 s (288 k-points) and 73 s (704 k-points) on 16 vCPUs (AMD EPYC).", "Our DFT code, r²SCAN+rVV10 single point (16 atoms, 288 k-points, spin-polarised): 57 s on 16 vCPUs (AMD EPYC).", "Together these used 47 vCPU-minutes."]}}